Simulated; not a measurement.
{"formula": "Ti5Mn4In", "space_group": "P4/mmm", "property": "orbital make-up of the electronic states", "method": {"name": "r²SCAN, with Löwdin's projections of the states", "program": "our DFT code", "known_error": "In our tests on 61 crystals, our DFT code and VASP agreed within 0.05 eV on a centre and 1 point on a share nine times in ten, but another choice of orbitals often changes a share by 10 to 60% of itself, and typically moves a centre by 0.1 eV, or by 0.3 for an early metal's d and 0.7 for a metal's p."}, "notes": ["Our DFT code projects the states on free atoms' orbitals, made orthogonal by Löwdin's method, and our own script averages over energy, so counts and shares are approximate.", "A shell's centre is the mean energy of the middle 80% of its filled states, over all its element's atoms, and its marks are the means around their 10% and 90% points. Its count includes its share of the bonds, so a formally empty shell has one too.", "Energies are from the Fermi level, and states are counted down to −12 eV, or −17 for Ti 3d, In 5s and In 5p. A shell may have gaps between its marks, so its centre is a mean and needn't be a level. Weight in a distant band can pull a mark far out, and the centre too.", "Densities of states are of both spins, and are converged to about 5%, except beside narrow peaks and in dips. Those at the Fermi level are averaged over about 0.1 eV, so beside a steep edge they take in its tail.", "The rest of the states lies in shells that aren't named, such as most elements' outer s, or in no orbital, as between the atoms. Most metals' empty p shells aren't projected on, so their neighbours' counts and shares take in part of that weight.", "These states are calculated without spin–orbit coupling, which would split In 5p.", "The remaining notes are on the crystal's structure and ground state.", "r²SCAN can give a metal moments that are too large, or that the real one lacks, and can choose the wrong order."], "caution": "The crystal's structure or ground state is in some doubt; see the notes after the results.", "values": {"filled_shells": {"Ti 3d": {"electrons_per_atom": 2.9, "centre_eV": -1.78, "lower_mark_eV": -3.4, "upper_mark_eV": -0.4}, "Mn 3d": {"electrons_per_atom": 5.9, "centre_eV": -1.78, "lower_mark_eV": -3.1, "upper_mark_eV": -0.6}, "In 5s": {"electrons_per_atom": 1.1, "centre_eV": -6.45, "lower_mark_eV": -9.1, "upper_mark_eV": -2.9}, "In 5p": {"electrons_per_atom": 2.5, "centre_eV": -3.2, "lower_mark_eV": -7.1, "upper_mark_eV": -0.8}}, "states_at_the_fermi_level_per_eV_per_atom": 0.61, "mean_states_per_eV_per_atom_in_ranges_from_the_fermi_level": {"−1.5 to 0 eV": 1.22, "−0.3 to 0 eV": 0.84, "0 to 0.3 eV": 0.53, "0 to 1.5 eV": 0.85}, "shares_at_the_fermi_level_percent": {"Ti 3d": 43, "Mn 3d": 40, "In 5p": 3, "the rest": 14}, "states_at_the_fermi_level_per_eV_per_atom_of_its_element": {"Ti 3d": 0.52, "Mn 3d": 0.61, "In 5s": 0.014, "In 5p": 0.19}}, "structure": {"cell": {"a": 3.052, "c": 15.793}, "sites": [["Ti", "1a", 0, 0, 0], ["Ti", "2g", 0, 0, 0.1944], ["Ti", "2g", 0, 0, 0.3722], ["Mn", "2h", 0.5, 0.5, 0.0945], ["Mn", "2h", 0.5, 0.5, 0.2889], ["In", "1d", 0.5, 0.5, 0.5]], "relaxed_in": "r²SCAN", "starting_structure": "a calculated one from the Open Quantum Materials Database"}, "ground_state": {"method": "r²SCAN", "program": "our DFT code", "energy_above_hull_meV_per_atom": 28, "magnetic_order": "ferrimagnetic", "kind_of_order_is_decided_in_this_method": false}, "notes_on_the_results": {"notes": ["Within 1.5 eV of the Fermi level the density of states, per eV and atom and averaged over about 0.1 eV, is highest (1.66) at −1.35 eV. Within 1.5 eV of the Fermi level it is lowest (0.51) at +0.15 eV.", "The remaining notes are on the crystal's structure and ground state.", "The magnetic order is undecided, since the lowest states are too close to rank with confidence."]}, "run_times": {"this_property": ["Our DFT code, r²SCAN single point with density of states (10 atoms, 432 k-points, 2,205-point k-mesh for the density of states, spin-polarised): 46 s on 16 vCPUs (AMD EPYC)."]}}